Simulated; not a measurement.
{"formula": "Ba2Lu2O5", "space_group": "Ima2", "property": "Seebeck coefficient against doping and temperature", "of": {"carriers": "electrons"}, "method": {"name": "Boltzmann equation at a constant relaxation time, on HSE06's bands with spin–orbit coupling, as our own script fitted them to its levels and r²SCAN's", "program": "The DFT code and BoltzTraP2 26.3.1", "known_error": "In our only tests with gaps over 1 eV in r²SCAN, on three oxides and TiCoSb, whose gaps reach 2.2 eV, it fell short of all 14 measured coefficients, typically by a third. Our checks add no k-points between the lines that a note describes, so a value can occasionally be off by several times what they show, above all where many bands cross near an edge, as in a supercell."}, "notes": ["Each mass is that of one parabolic band with as many electrons and the same conductivity or Seebeck coefficient.", "The values without an axis are for grains of all orientations side by side.", "While one sign of carrier conducts, the coefficient depends on how the relaxation time changes with energy, and not on its length. The second set of values has scattering in proportion to the density of states, which in doped crystals missed measurements by more, nearly always falling short, and sometimes had the wrong sign.", "The highest power factor is sought among the dopings of 10¹⁷ to 10²¹ per cm³ that give the coefficient the carriers' own sign, and leave the Fermi level within 0.5 eV of the gap.", "Doping only moves the Fermi level in the static crystal's bands, which is crude at 10²¹ per cm³. Phonon drag and polarons are left out, and whether the crystal can be so doped or so heated isn't calculated.", "The remaining notes are on the crystal's structure and ground state.", "The gap in r²SCAN is typically 20 to 30% too narrow, by our tests."], "caution": "Some of these results are doubtful; see the notes after them.", "values": {"net_doping_per_cm3": [1e+18, 1e+19, 1e+20, 1e+21], "seebeck_coefficient_microvolt_per_K": {"300 K": [-408, -217, -72, null], "600 K": [-500, -304, -129, null], "900 K": [-554, -357, -173, null]}, "seebeck_coefficient_with_scattering_by_density_of_states_microvolt_per_K": {"300 K": [-362, -174, -42, null], "600 K": [-448, -253, -85, null], "900 K": [-498, -301, -119, null]}, "seebeck_coefficient_by_axis_microvolt_per_K": {"a": {"300 K": [-407, -216, -69, null], "600 K": [-495, -299, -122, null], "900 K": [-543, -346, -158, null]}, "b": {"300 K": [-409, -218, -73, null], "600 K": [-502, -306, -133, null], "900 K": [-559, -362, -179, null]}, "c": {"300 K": [-409, -218, -73, null], "600 K": [-502, -306, -133, null], "900 K": [-559, -362, -179, null]}}, "conductivity_over_relaxation_time_1e18_per_ohm_m_s": {"300 K": [0.053, 0.52, 4.8, null], "600 K": [0.05, 0.49, 4.6, null], "900 K": [0.046, 0.46, 4.4, null]}, "conductivity_over_relaxation_time_by_axis_1e18_per_ohm_m_s": {"a": {"300 K": [0.051, 0.5, 4.5, null], "600 K": [0.047, 0.46, 4.2, null], "900 K": [0.042, 0.42, 3.8, null]}, "b": {"300 K": [0.05, 0.49, 4.6, null], "600 K": [0.047, 0.47, 4.5, null], "900 K": [0.045, 0.45, 4.3, null]}, "c": {"300 K": [0.058, 0.57, 5.4, null], "600 K": [0.055, 0.55, 5.2, null], "900 K": [0.052, 0.52, 5.0, null]}}, "fermi_level_above_the_conduction_band_bottom_eV": {"300 K": [-0.06, 0.01, 0.14, null], "600 K": [-0.17, -0.05, 0.12, null], "900 K": [-0.31, -0.13, 0.09, null]}, "conductivity_mass_in_electron_masses": {"300 K": [0.53, 0.54, 0.58, null], "600 K": [0.57, 0.57, 0.61, null], "900 K": [0.61, 0.61, 0.64, null]}, "seebeck_mass_in_electron_masses": {"300 K": [0.52, 0.52, 0.53, null], "600 K": [0.53, 0.53, 0.54, null], "900 K": [0.53, 0.53, 0.54, null]}, "highest_power_factor_over_relaxation_time_1e10_W_per_m_K2_s": {"300 K": 2.9, "600 K": 7.8, "900 K": 13}, "doping_at_that_power_factor_per_cm3": {"300 K": 3e+19, "600 K": 9e+19, "900 K": 1e+20}, "seebeck_coefficient_at_that_power_factor_microvolt_per_K": {"300 K": -132, "600 K": -139, "900 K": -146}, "gap_of_these_bands_eV": 3.75}, "structure": {"cell": {"a": 16.55, "b": 6.312, "c": 6.132}, "sites": [["Ba", "8c", 0.1071, 0.0222, 0], ["Lu", "4a", 0, 0, 0.4933], ["Lu", "4b", 0.25, 0.5691, 0.0316], ["O", "4b", 0.25, 0.6412, 0.3651], ["O", "8c", 0.0113, 0.7456, 0.2461], ["O", "8c", 0.1373, 0.0642, 0.4721]], "relaxed_in": "r²SCAN", "starting_structure": "a calculated one from the Open Quantum Materials Database"}, "ground_state": {"method": "r²SCAN", "program": "dft", "energy_above_hull_meV_per_atom": 36, "magnetic_order": "none"}, "notes_on_the_results": {"notes": ["The bands are r²SCAN's, corrected by a fit to HSE06's own levels at 48 k-points. Near the edges the fit misses a point that is left out of it by about 8 meV, on average.", "The bands have a gap of 3.75 eV, against a gap of 2.50 eV in r²SCAN with spin–orbit coupling.", "Within 0.3 eV of their bottom, the conduction bands have minima at Γ (one valley).", "The sums count the calculated bands' states within 1.2 eV of the band edges, with BoltzTraP2's limit on the Fermi function's argument (fd._FD_XMAX) set to 60. For the second set, our script finds the mean squared velocity at each energy in bins of 0.005 meV, on up to eight randomly shifted k-meshes.", "BoltzTraP2 interpolated the bands from 232 k-points that symmetry leaves distinct, and misses further points near the edges by about 2 meV. The crystal's lattice planes lie up to 8.3 Å apart, so each k-point near a band edge was put on a line of 16 across the zone, at right angles to those planes. As a check, the sums were repeated with lines of half as many, and with a Fourier series that is smoother from one line to the next, each time with other random shifts. That changes the given tables of Seebeck coefficients and conductivities by 1% or less, with a coefficient's size taken as at least 86 μV/K and at most 500.", "A null Seebeck coefficient at one doping is where the Fermi level would lie over 0.5 eV beyond the gap, which wasn't calculated.", "The remaining notes are on the crystal's structure and ground state.", "Another structure of this formula, one built by analogy in space group Pbam, lies 6 meV per atom below the crystal."]}, "run_times": {"this_property": ["r²SCAN+SOC single point with band energies, 5 runs (18 atoms, 32 k-points): from 21 s (bands at 6 k-points) to 79 s (bands at 68 k-points) on 16 vCPUs (AMD EPYC), summing to 3.4 min.", "Gaussian-process model of a hybrid's correction to the bands, 4 runs: 2 s each on 4 vCPUs (AMD EPYC), summing to 8 s.", "HSE06+SOC single point with band energies, 6 runs (18 atoms, 15 k-points, light settings): from 61 s (bands at 6 k-points) to 1.9 min (bands at 9 k-points) on 32 vCPUs (AMD EPYC), summing to 8.8 min.", "r²SCAN+SOC single point with band energies, 2 runs (18 atoms, 32 k-points): 3.3 min (bands at 68 k-points) and 3.4 min (bands at 69 k-points) on 16 vCPUs (Intel Xeon).", "BoltzTraP2, band interpolation and Boltzmann transport, 3 runs (18 atoms, 28 bands): from 61 s to 68 s (both of those: 232 irreducible k-points) on 4 vCPUs (AMD EPYC), summing to 3.3 min.", "BoltzTraP2, band interpolation and search for valleys (18 atoms, 28 bands, 101 irreducible k-points): 4 s on 4 vCPUs (AMD EPYC).", "Together these used 7.7 vCPU-hours."]}}